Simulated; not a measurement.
{"formula": "TiTa", "space_group": "P4/nmm", "property": "optical response and colour of a metal", "method": {"name": "r²SCAN", "program": "dft", "known_error": "In our tests on 21 metals, its reflectance near 633 nm missed the measured one by 4 percentage points in the median, but by 19 to 28 in copper, TiN and AuAl₂, and in an earlier test by 38 in VN."}, "notes": ["The spectrum is that of independent particles, without local fields or spin–orbit coupling. The free electrons' damping isn't calculated, but taken as 0.1 eV. The transitions between bands are smeared by 0.1 eV, and their lifetimes, which would smooth peaks and dips, are left out.", "A reflectance is a flat surface's at normal incidence, and the colour is that of its mirror reflection in daylight. They and ε are means over polarisations. The film is free-standing and has that mean ε, and the sunlight is AM1.5G. The sphere is far smaller than the wavelength, and a value for a range is a mean over photon energy. The dip is the lowest clear local minimum from 390 to 750 nm, and its place is only rough.", "These are the figures of the magnetic order that is given, and can change much with that order. The plasma energy and colour can be far off if the moments are false. Its magnetic order, with its orbitals, has less symmetry than the structure, and so adds to any difference between polarisations. Domains, or warmth, would average that part out.", "The lowest plasmon is taken as the first energy at which ε₁ rises through zero with an ε₂ under 2, or under 5 if that zero is sharp. The strongest peak of energy loss can lie far higher. Over 8 eV ε₁ often grazes zero, so the plasmon can be many eV wide, and another zero could have counted. Its energy hasn't been tested against measurement.", "The remaining notes are on the crystal's structure and ground state.", "r²SCAN can give a metal moments that are too large, or that the real one lacks, and can choose the wrong order."], "caution": "The crystal's structure or ground state is in some doubt; see the notes after the results.", "values": {"unscreened_plasma_energy_of_free_electrons_eV": 4.98, "polarisation_of_plasmon_and_onset": "none, as they are those of the mean ε", "lowest_plasmon_eV": 9.81, "interband_onset_eV": null, "reflectance_percent": {"450 nm": 42, "550 nm": 43, "633 nm": 54, "650 nm": 58}, "permittivity_at_633_nm": {"ε1": -4.8, "ε2": 10}, "dip_in_reflectance": {"wavelength_nm": 520, "reflectance_percent": 42}, "interband_ε2": {"0.5 eV": 99, "0.75 eV": 59, "1 eV": 44, "1.25 eV": 28, "1.5 eV": 19, "2 eV": 9.9, "3 eV": 14, "5 eV": 15}, "plasmonic_quality_−ε1/ε2_at_633_nm": 0.47, "colour_CIELAB": {"L*": 73, "a*": 7, "b*": 3, "C*": 7}, "sunlight_absorbed_by_an_opaque_piece_percent": 37, "daylight_through_a_10_nm_film_percent": 38, "width_of_hyperbolic_range_eV": null, "absorption_of_a_small_sphere_in_water_um2_per_um3": {"400 to 700 nm": 18, "700 to 1350 nm": 4.5}, "mean_interband_ε2_from_800_to_2500_nm": 45}, "structure": {"origin_choice": 2, "cell": {"a": 3.322, "c": 6.459}, "sites": [["Ti", "2c", 0.25, 0.25, 0.1293], ["Ta", "2c", 0.25, 0.25, 0.6216]], "relaxed_in": "r²SCAN", "starting_structure": "a calculated one from the Open Quantum Materials Database"}, "ground_state": {"method": "r²SCAN", "program": "dft", "energy_above_hull_meV_per_atom": 76, "magnetic_order": "antiferromagnetic"}, "notes_on_the_results": {"notes": ["The free electrons' plasma energy is 4.98 eV (5.1 across c and 4.8 along c). The mean ε₁ first rises through zero at 2.19 eV, but with an ε₂ of 11 that is too damped to count as a plasmon. The lowest zero that is sharp, or has little loss, is the plasmon at 9.81 eV.", "Up to 8 eV, the mean ε₂ of the transitions between bands has a local peak of 17 at 4.0 eV. It is already over 1 at 0.3 eV, the lowest energy that is looked at, so no onset is given. A clear window, in which it stays under 1 just above the plasmon, is looked for only where the plasmon lies under 5 eV.", "At 633 nm, by axis, ε is −3.4 + 9.4i across c and −7.8 + 12i along c. Depending on the polarisation, it reflects 50% across c and 62% along c, a contrast of 12 points.", "Between 0.5 and 5 eV, a small sphere of it in water absorbs with its most prominent peak at 2.01 eV, where its cross-section for each volume is 21 μm² per μm³ and ε is −2.3 + 8.4i for the polarisation that absorbs most. By 5 eV that cross-section has risen further, to 35. The sphere's plasmon needs ε₁ near −3.5 and a small ε₂.", "From 3.99 eV to 4.43 eV, ε₁ is negative for one polarisation and positive for another, and that is the widest of several such stretches. But to count as hyperbolic it has to be larger in size than ε₂ in both, and no such range is 0.05 eV wide. Within that stretch it comes nearest at 4.16 eV, where ε is −1.3 + 16i across c and 1.6 + 16i along c.", "The order of its spins splits polarisations that the structure makes alike, so its contrast between polarisations and any hyperbolic range may owe something to that order, and aren't given as values.", "The remaining notes are on the crystal's structure and ground state.", "Another structure of this formula, one from OQMD in space group P2_1/m, lies 19 meV per atom below the crystal.", "In its magnetic order, a distortion strains the crystal by up to 1.3%, which is averaged out in the structure that is given."]}, "run_times": {"this_property": ["r²SCAN single point with independent-particle optics (8 atoms, 1,400 k-points, 700-point k-mesh for the optics, 137 bands, k·p interpolation between the k-points, spin-polarised): 1.8 min on 16 vCPUs (Intel Xeon)."]}}